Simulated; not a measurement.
{"formula": "BaCe2ZnN4", "space_group": "Cmcm", "property": "relaxed structure and formation energy", "method": {"name": "r²SCAN", "program": "dft", "known_error": "On compounds other than oxides and halides in our tests, it missed measured formation enthalpies by 0.06 eV per atom and volumes by 1.6% on average. Its competing phases and elements may have used any of our builds. Put on one zero, their energies agreed within 0.13 meV per atom in nine of ten, but about one magnetic run in fifty ended in another state."}, "notes": ["A learned potential took the relaxation's first steps, and DFT finished it. No distortion of lower symmetry was looked for, except any that an order of spins or orbitals brings, so the crystal may be unstable against one.", "The hull is built from a list of measured and predicted phases of these elements, in the same method. Most of those were relaxed by a learned potential and then loosely by DFT, which in a few left the potential's cell as it was.", "A label such as N1 counts that element's sites, in the structure's order.", "The formation energy is relative to bcc Ba, fcc Ce, hcp Zn and N₂ molecules.", "Our list of phases has no other structure of this formula, so none was compared.", "The gap in r²SCAN is typically 20 to 30% too narrow, by our tests."], "structure": {"cell": {"a": 3.616, "b": 12.083, "c": 11.878}, "sites": [["Ba", "4c", 0, 0.0988, 0.25], ["Ce", "8f", 0, 0.3672, 0.0529], ["Zn", "4c", 0, 0.8301, 0.25], ["N", "4a", 0, 0, 0], ["N", "4c", 0, 0.4195, 0.25], ["N", "8f", 0, 0.2533, 0.6046]], "relaxed_in": "r²SCAN", "before_relaxation": {"source": "a calculated one from the Alexandria database", "space_group": "Cmcm", "cell": {"a": 3.64, "b": 12.145, "c": 11.938}, "sites": [["Ba", "4c", 0, 0.0986, 0.25], ["Ce", "8f", 0, 0.3672, 0.0528], ["Zn", "4c", 0, 0.8306, 0.25], ["N", "4a", 0, 0, 0], ["N", "4c", 0, 0.4208, 0.25], ["N", "8f", 0, 0.2528, 0.6033]]}}, "values": {"formation_energy_eV_per_atom": -1.242, "energy_above_hull_meV_per_atom": 0, "cohesive_energy_eV_per_atom": 5.07, "band_gap_eV": 1.38, "gap_is_direct": false, "least_direct_gap_eV": 1.49, "density_g_per_cm3": 6.9, "volume_Å3_per_atom": 16.22, "magnetic_order": "none", "dimensions_of_bonding": 3, "is_polar": false, "nearest_neighbours_Å": {"Zn–N": 2.0, "Ce–N": 2.32, "Ba–N": 2.82}, "neighbours": {"Ba": "8 N (2 at 2.82, 4 at 3.07 and 2 at 3.20 Å)", "Ce": "6 N at 2.32 to 2.50 Å, 2 Zn at 2.99 Å and 5 Ce (1 at 3.45, 2 at 3.59 and 2 at 3.62 Å) [CeN₆ octahedron, angles 81 to 100°]", "Zn": "4 N (2 at 2.00 and 2 at 2.11 Å) and 4 Ce at 2.99 Å [ZnN₄ tetrahedron, angles 105 to 119°]", "N1": "4 Ce at 2.50 Å and 2 Ba at 3.20 Å", "N2": "2 Zn at 2.11 Å (118° apart), 2 Ce at 2.43 Å and 2 Ba at 2.82 Å", "N3": "1 Zn at 2.00 Å, 3 Ce (1 at 2.32 and 2 at 2.40 Å) and 2 Ba at 3.07 Å"}, "shortest_distances_of_other_pairs_Å": {"Ba–Zn": 3.25, "Ba–Ba": 3.62, "Zn–Zn": 3.62}, "lowest_mixture_of_other_formulas": [{"formula": "Ce3N4", "space_group": "R-3m", "share_of_atoms": 0.471, "formation_energy_eV_per_atom": -1.582, "structure_is_by_analogy": true}, {"formula": "BaN2", "space_group": "C2/c", "share_of_atoms": 0.202, "formation_energy_eV_per_atom": -0.68, "structure_is_from": "the Materials Project"}, {"formula": "BaCeN2", "space_group": "P6_3/mmc", "share_of_atoms": 0.192, "formation_energy_eV_per_atom": -1.277, "structure_is_from": "the Materials Project"}, {"formula": "BaZn13", "space_group": "Fm-3c", "share_of_atoms": 0.135, "formation_energy_eV_per_atom": -0.216, "structure_is_from": "the Materials Project"}], "energy_above_that_mixture_meV_per_atom": -84}, "notes_on_the_results": {"notes": ["Through its 8 N, Ba shares faces with 2 Ba, edges with 10 Ce and 3 Zn, and corners with 2 Ba, 4 Ce and 2 Zn. Through its 6 N, Ce shares edges with 5 Ba, 5 Ce and 2 Zn, and corners with 2 Ba, 3 Ce (Ce–N–Ce 150 to 180°) and 1 Zn. Through its 4 N, Zn shares edges with 3 Ba and 4 Ce, and corners with 2 Ba, 2 Ce and 2 Zn (Zn–N–Zn 118°).", "The relaxed crystal is itself among the listed phases, one from Alexandria.", "No moments survive from a start with parallel spins.", "The band gap is indirect, from the zone-boundary point k = (0.5, 0.5, 0) to a point near k = (0, 0.5, 0). The least direct gap lies at the zone-boundary point k = (0.5, 0.5, 0). Here k is in the reciprocal axes of the conventional cell."]}, "run_times": {"relaxation_and_ground_state": ["The learned potential PET-MAD, first guess at the structure, which DFT may not use (16 atoms): 14 s on 4 vCPUs (AMD EPYC).", "r²SCAN single point, 2 runs (16 atoms): 54 s (48 k-points, spin-polarised) and 63 s (180 k-points) on 4 vCPUs (Intel Xeon).", "r²SCAN relaxation (16 atoms, 48 k-points, 5 steps): 30 s on 4 vCPUs (Intel Xeon).", "r²SCAN single point with band energies (16 atoms, 48 k-points, bands at 52 k-points): 11 s on 16 vCPUs (Intel Xeon).", "r²SCAN single point with band energies, 2 runs (16 atoms, 48 k-points): 18 s (bands at 8 k-points) and 42 s (bands at 19 k-points) on 4 vCPUs (Intel Xeon).", "Together these used 18 vCPU-minutes."]}}